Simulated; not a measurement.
{"formula": "CaSn5Te6", "space_group": "C2/m", "property": "effective masses", "method": {"name": "r²SCAN+rVV10 without spin–orbit coupling or phonons, as the bare bands' conductivity masses, averaged over each edge's carriers at 300 K", "program": "The DFT code and BoltzTraP2 26.3.1", "known_error": "In our tests against HSE06 with spin–orbit coupling, r²SCAN's mean masses were 8% off for the electrons of 12 semiconductors and 13% off for the holes of nine, which were mostly too light."}, "notes": ["A carrier's mass is the harmonic mean over directions.", "The distance to the next band is the least at one k-point, among the states within 0.1 eV of the edge.", "Spin–orbit coupling on its heavy atoms can change the masses markedly.", "Coordinates of k are in the reciprocal axes of the conventional cell.", "The remaining notes are on the crystal's structure and ground state.", "The ground state's two gaps alone don't show whether spin–orbit coupling has inverted the bands.", "Without spin–orbit coupling, a narrow gap in r²SCAN+rVV10 of a compound of Sb, Te, Hg or Tl can be too wide as well as too narrow.", "With spin–orbit coupling a gap in r²SCAN+rVV10 is usually too narrow, unless the bands are inverted, so it needn't be nearer the real one than the gap without."], "values": {"electron_mass_mₑ": 0.21, "electron_masses_by_direction_mₑ": {"at 8° from [10−1]": 0.13, "along b": 0.29, "at 8° from [101]": 0.3}, "electron_density_of_states_mass_mₑ": 0.25, "effective_density_of_conduction_states_at_300_K_per_cm3": 3.2e+18, "conduction_bottom_at": "zone-boundary point k = (0, 1, 0)", "distance_to_the_next_conduction_band_eV": 0.14, "hole_mass_mₑ": 0.11, "hole_masses_by_direction_mₑ": {"at 4° from the normal to the ab plane": 0.073, "along b": 0.13, "at 4° from a": 0.21}, "hole_density_of_states_mass_mₑ": 0.12, "effective_density_of_valence_states_at_300_K_per_cm3": 1e+18, "valence_top_at": "zone-boundary point k = (0, 1, 0)", "distance_to_the_next_valence_band_eV": 0.14}, "structure": {"cell": {"a": 7.772, "b": 13.464, "c": 7.777, "beta": 109.44}, "sites": [["Ca", "2a", 0, 0, 0], ["Sn", "2d", 0, 0.5, 0.5], ["Sn", "4g", 0, 0.3319, 0], ["Sn", "4h", 0, 0.1641, 0.5], ["Te", "4i", 0.2506, 0, 0.7516], ["Te", "8j", 0.2498, 0.1667, 0.2497]], "relaxed_in": "r²SCAN+rVV10", "starting_structure": "a calculated one from the Alexandria database"}, "ground_state": {"method": "r²SCAN+rVV10", "program": "dft", "energy_above_hull_meV_per_atom": 21, "magnetic_order": "none"}, "run_times": {"this_property": ["r²SCAN+rVV10 single point with band energies, 6 runs (12 atoms, 4×4×4 k-mesh): from 13 s (bands at 46 k-points) to 43 s (bands at 320 k-points) on 16 vCPUs (AMD EPYC), summing to 2.6 min.", "BoltzTraP2, band interpolation and Boltzmann transport (12 atoms, 6 bands, 814 irreducible k-points): 36 s on 4 vCPUs (AMD EPYC).", "Together these used 44 vCPU-minutes."]}}